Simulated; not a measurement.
{"formula": "ScZrGe", "space_group": "P-62m", "property": "magnetic ground state among collinear orders", "method": {"name": "r²SCAN", "program": "dft", "known_error": "On metals with no moment on V to Ni or in an f shell in our tests, it told rightly whether a magnet has a net moment or is an antiferromagnet in 4 of 7, gave moments to 7 of 18 that have no magnetic order, and made weak magnets' moments several times too large. Its competing phases and elements may have used any of our builds. Put on one zero, their energies agreed within 0.13 meV per atom in nine of ten, but about one magnetic run in fifty ended in another state."}, "notes": ["The moments are spins alone, and a site's is that within a sphere whose radius is about 0.4 of its atom's shortest bond.", "r²SCAN can give a metal moments that are too large, or that the real one lacks, and can choose the wrong order."], "caution": "Some of these results are doubtful; see the notes after them.", "structure": {"cell": {"a": 7.398, "c": 3.829}, "sites": [["Sc", "3f", 0.2591, 0, 0], ["Zr", "3g", 0.5945, 0, 0.5], ["Ge", "1b", 0, 0, 0.5], ["Ge", "2c", "1/3", "2/3", 0]], "relaxed_in": "r²SCAN", "starting_structure": "a calculated one from the Alexandria database"}, "values": {"magnetic_order": "antiferromagnetic", "kind_of_order_is_decided_in_this_method": true, "net_moment_μB_per_formula_unit": 0.0, "site_moments_μB": {"Zr": [0.44, -0.44, 0.38, -0.38]}, "list_of_orders": [{"order": "the ground state's order (spins opposed in all of the Zr–Zr pairs at 3.81 Å, 2/3 at 3.90 Å and 2/3 at 5.17 Å)", "energy_meV_per_magnetic_atom": -21}, {"order": "spins opposed in all of the Zr–Zr pairs at 3.81 Å, 2/3 at 3.90 Å and none at 5.17 Å", "energy_meV_per_magnetic_atom": -10.1}, {"order": "spins opposed in all of the Zr–Zr pairs at 3.81 Å, none at 3.90 Å and none at 5.17 Å (0.3 μB on Zr)", "energy_meV_per_magnetic_atom": -2.4}, {"order": "parallel spins (0.2 μB on Zr)", "energy_meV_per_magnetic_atom": 0}]}, "ground_state": {"method": "r²SCAN", "program": "dft", "energy_above_hull_meV_per_atom": 51}, "notes_on_the_results": {"notes": ["By their coarse meshes of k-points, the list's energies can be several meV off.", "Spins are opposed in all of the Zr–Zr pairs at 3.83 Å and in 2/3 at 3.89 Å.", "This is the lowest state found from seven collinear starts. The list's distances and energies, per Zr, are from rougher runs with fewer k-points, on the structure relaxed from parallel spins. With the two compared states relaxed and with the full k-points, this state lies 23 meV per Zr below parallel spins. The list leaves out further states, from +7.1 up."]}}